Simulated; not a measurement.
{"formula": "CuSiO3·H2O", "space_group": "R-3", "property": "relaxed structure and ground state", "method": {"name": "r²SCAN", "program": "VASP 6.6.1", "in_general": "The crystal is relaxed with density functional theory in VASP, a plane-wave PAW code, using r²SCAN, a meta-GGA functional, with spin. DFT starts from a learned potential's guess (PET-MAD or PET-OMat) where that lies near the starting structure, and from the starting structure too where the guess goes far. A few collinear magnetic orders are tried wherever a moment survives, and the relaxation keeps the starting symmetry unless such an order lowers it. All this is at 0 K, for perfectly ordered crystals, without zero-point energy, spin–orbit coupling, a Hubbard U or long-range dispersion forces. VASP gives the energies, forces and stresses, and our own optimiser moves the atoms and the cell, with the stress corrected for the finite cutoff."}, "caution": "Some of these results are doubtful; see the notes after them.", "values": {"volume_Å3_per_atom": 9.9, "density_g_per_cm3": 3.31, "formation_energy_eV_per_atom": -1.695, "cohesive_energy_eV_per_atom": 4.75, "band_gap_eV": 1.76, "least_direct_gap_eV": 1.78, "magnetic_order": "antiferromagnetic", "net_spin_moment_μB_per_formula_unit": 0.0, "largest_atomic_spin_moment_μB": 0.7}, "structure": {"cell": {"a": 14.574, "c": 7.747}, "sites": [["Cu", "18f", 0.0029, 0.4058, 0.4355], ["H", "18f", 0.028, 0.1522, 0.9552], ["H", "18f", 0.0616, 0.8868, 0.1912], ["Si", "18f", 0.0417, 0.8244, 0.5413], ["O", "18f", 0.0195, 0.7194, 0.4353], ["O", "18f", 0.0444, 0.8625, 0.0722], ["O", "18f", 0.0657, 0.5583, 0.3823], ["O", "18f", 0.0714, 0.1805, 0.4162]], "relaxed_in": "r²SCAN", "starting_structure": "a measured one from the Crystallography Open Database", "before_relaxation": {"space_group": "R-3", "cell": {"a": 14.566, "c": 7.778}, "sites": [["Cu", "18f", 0.0039, 0.4065, 0.437], ["H", "18f", 0.04, 0.146, 0.941], ["H", "18f", 0.053, 0.891, 0.18], ["Si", "18f", 0.0418, 0.8244, 0.5413], ["O", "18f", 0.0188, 0.7193, 0.4359], ["O", "18f", 0.0398, 0.8578, 0.0785], ["O", "18f", 0.0656, 0.5588, 0.3806], ["O", "18f", 0.0715, 0.1809, 0.4173]]}}, "measured": ["Measured at an unlisted temperature: a = 14.566 Å and c = 7.778 Å (Ribbe et al., American Mineralogist 62, 807, 1977; COD 9000576). The relaxed volume is 0.3% smaller. In the measured cell, the relaxed fractional coordinates put every atom but H within 0.09 Å of its measured place, and every H within 0.26 Å. A measured place of H is often rough, above all where it was found with X-rays, which hardly see H and put it too near the atom that it is bonded to."], "notes_on_the_results": {"notes": ["Relaxed CuSiO₃·H₂O: space group R-3, 48 atoms in the primitive cell, 9.90 Å³ per atom, 3.31 g/cm³", "Neighbours: Cu has 5 O (4 at 1.94 to 1.98 and 1 at 2.48 Å) [1 more O at 2.74 Å]. H1 has 1 O at 0.99 Å, and faces 1 O at 1.69 Å (O–H···O 160°). H2 has 1 O at 0.97 Å, and faces 1 O at 1.86 Å (O–H···O 172°). Si has 4 O (1 at 1.61, 1 at 1.62 and 2 at 1.65 Å) [SiO₄ tetrahedron, angles 106 to 113°]. O1 and O3 have 1 Si at 1.61 to 1.62 Å and 2 Cu at 1.94 to 1.98 Å. O2 has 2 H at 0.97 and 0.99 Å (110° apart) and 1 Cu at 2.48 Å. O4 has 2 Si at 1.65 Å (129° apart). The shortest Cu–Cu distance is 2.96 Å, Si–Si 2.98 Å and Cu–Si 3.09 Å.", "DFT ends in this structure both from the starting structure and from a learned potential's guess.", "Formation energy: −1.695 eV per atom, from fcc Cu (space group Fm-3m), H₂ molecules, Si (space group Fd-3m) and O₂ molecules.", "Magnetism: antiferromagnetic, with no net moment. Spins are opposed in all of the Cu–Cu pairs at 2.96 Å and in 2/3 at 3.14 Å. The spins form alternating (110) layers, 1.4 to 2.8 Å apart. The moments within atomic spheres, whose radii are about 0.4 of each atom's shortest bond and so grow with it, are Cu ±0.70; O1 ±0.11 and 0.00 μB. A doubled cell would be over our limit of 80 atoms, so spins that are one cell apart were parallel in every start.", "This is the lowest state found from five collinear starts. On the structure relaxed from parallel spins, rougher runs with fewer k-points give the states these energies in meV per Cu, by the share of Cu–Cu pairs that are opposed: this order (all at 2.95 Å and 2/3 at 3.15 Å), −3.6; none at 2.95 Å and 2/3 at 3.15 Å, −2.5; all at 2.95 Å and none at 3.15 Å, −1.5; parallel, 0. With each relaxed and with the full k-points, this state lies 7.1 meV per Cu below parallel spins. The list leaves out the state without moments, which lies at +390.", "This order shifts atoms by up to 0.01 Å, which is averaged out in the structure above.", "Band gap (r²SCAN): 1.76 eV, indirect, from the zone-boundary point k = (0.5, 0, 0.5) to the zone-boundary point k = (0.5, 0.5, 0). The least direct gap is 1.78 eV, at the zone-boundary point k = (0.5, 0, 0.5). Here k is in the reciprocal axes of the conventional cell."]}, "run_times": {"this_calculation": ["The learned potential PET-MAD, first guess at the structure, which DFT may not use (48 atoms): 19 s on 4 vCPUs (Intel Xeon).", "VASP, r²SCAN single point, 6 runs (48 atoms, 3×3×3 k-mesh, spin-polarised, light settings): 5.6 to 14 min each on 16 vCPUs, summing to 53 min.", "VASP, r²SCAN single point (48 atoms, 3×3×3 k-mesh, light settings): 6.0 min on 4 vCPUs (AMD EPYC).", "The learned potential PET-OMat, finite-difference Hessian to precondition DFT's relaxation, 7 runs (48 atoms): 17 to 29 s each on 4 vCPUs (AMD EPYC), summing to 2.7 min.", "VASP, r²SCAN relaxation, 2 runs (48 atoms, spin-polarised): 48 min (2×2×2 k-mesh, 11 steps) and 67 min (3×3×3 k-mesh, 10 steps) on 16 vCPUs.", "VASP, r²SCAN relaxation, 5 runs (48 atoms, spin-polarised): from 8.0 min (54 k-points, 1 step) to 52 min (3×3×3 k-mesh, 5 steps) on 32 vCPUs, summing to 2.7 h.", "VASP, r²SCAN single point with band energies (48 atoms, 48 k-points, bands at 199 k-points, spin-polarised): 73 min on 32 vCPUs (AMD EPYC).", "Together these used 169 vCPU-hours."]}}